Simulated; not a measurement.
{"formula": "WO2(TeO3)", "space_group": "Cc", "property": "Seebeck coefficient against doping and temperature", "of": {"carriers": "holes"}, "method": {"name": "Boltzmann equation at a constant relaxation time, on HSE06's bands with spin–orbit coupling, as our own script fitted them to its levels and r²SCAN's", "program": "The DFT code and BoltzTraP2 26.3.1", "known_error": "In our only tests with gaps over 1 eV in r²SCAN, on three oxides and TiCoSb, whose gaps reach 2.2 eV, it fell short of all 14 measured coefficients, typically by a third."}, "notes": ["BoltzTraP2 interpolated the bands from 308 k-points that symmetry leaves distinct, and misses further points near the edges by about 1 meV.", "Each mass is that of one parabolic band with as many holes and the same conductivity or Seebeck coefficient.", "The values without an axis are for grains of all orientations side by side. In so low a symmetry the axes are the conductivity's principal ones, which are found anew at each doping and temperature.", "While one sign of carrier conducts, the coefficient depends on how the relaxation time changes with energy, and not on its length. The second set of values has scattering in proportion to the density of states, which in doped crystals missed measurements by more, nearly always falling short, and sometimes had the wrong sign.", "The highest power factor is sought among the dopings of 10¹⁷ to 10²¹ per cm³ that give the coefficient the carriers' own sign, and leave the Fermi level within 0.5 eV of the gap.", "Doping only moves the Fermi level in the static crystal's bands, which is crude at 10²¹ per cm³. Phonon drag and polarons are left out, and whether the crystal can be so doped or so heated isn't calculated.", "The remaining notes are on the crystal's structure and ground state.", "The gap in r²SCAN is typically 20 to 30% too narrow, by our tests."], "structure": {"cell": {"a": 8.432, "b": 6.628, "c": 7.568, "beta": 110.94}, "sites": [["W", "4a", 0, 0.0067, 0], ["Te", "4a", 0.0165, 0.4672, 0.7432], ["O", "4a", 0.0249, 0.2836, 0.5506], ["O", "4a", 0.2176, 0.0424, 0.0532], ["O", "4a", 0.2494, 0.446, 0.8841], ["O", "4a", 0.4468, 0.2216, 0.3912], ["O", "4a", 0.4859, 0.4298, 0.7228]], "relaxed_in": "r²SCAN", "starting_structure": "a calculated one from the Alexandria database"}, "values": {"net_doping_per_cm3": [1e+18, 1e+19, 1e+20, 1e+21], "seebeck_coefficient_microvolt_per_K": {"300 K": [565, 370, 197, 70], "600 K": [685, 487, 294, 126], "900 K": [744, 546, 349, 165]}, "seebeck_coefficient_with_scattering_by_density_of_states_microvolt_per_K": {"300 K": [465, 271, 108, 19], "600 K": [586, 389, 201, 54], "900 K": [656, 458, 263, 91]}, "seebeck_coefficient_by_axis_microvolt_per_K": {"best conducting": {"300 K": [563, 368, 196, 72], "600 K": [686, 488, 296, 129], "900 K": [748, 550, 353, 171]}, "second": {"300 K": [562, 367, 195, 69], "600 K": [682, 484, 292, 123], "900 K": [740, 542, 345, 161]}, "third": {"300 K": [580, 384, 208, 70], "600 K": [689, 491, 296, 121], "900 K": [740, 542, 345, 157]}}, "conductivity_over_relaxation_time_1e18_per_ohm_m_s": {"300 K": [0.025, 0.25, 2.4, 21], "600 K": [0.021, 0.21, 2.1, 17], "900 K": [0.017, 0.17, 1.7, 14]}, "conductivity_over_relaxation_time_by_axis_1e18_per_ohm_m_s": {"best conducting": {"300 K": [0.037, 0.37, 3.5, 30], "600 K": [0.031, 0.31, 3.0, 25], "900 K": [0.025, 0.25, 2.4, 21]}, "second": {"300 K": [0.027, 0.27, 2.6, 22], "600 K": [0.023, 0.22, 2.2, 18], "900 K": [0.018, 0.18, 1.7, 15]}, "third": {"300 K": [0.011, 0.11, 1.2, 10], "600 K": [0.01, 0.1, 1.0, 8.5], "900 K": [0.0082, 0.081, 0.8, 6.8]}}, "fermi_level_below_the_valence_band_top_eV": {"300 K": [-0.1, -0.03, 0.04, 0.17], "600 K": [-0.27, -0.15, -0.02, 0.14], "900 K": [-0.47, -0.29, -0.11, 0.1]}, "conductivity_mass_in_electron_masses": {"300 K": [1.1, 1.1, 1.2, 1.4], "600 K": [1.3, 1.3, 1.4, 1.6], "900 K": [1.7, 1.7, 1.7, 2.0]}, "seebeck_mass_in_electron_masses": {"300 K": [1.7, 1.8, 2.0, 2.4], "600 K": [2.2, 2.2, 2.3, 2.4], "900 K": [2.3, 2.3, 2.3, 2.3]}, "highest_power_factor_over_relaxation_time_1e10_W_per_m_K2_s": {"300 K": 12, "600 K": 29, "900 K": 39}, "doping_at_that_power_factor_per_cm3": {"300 K": 4e+20, "600 K": 6e+20, "900 K": 9e+20}, "seebeck_coefficient_at_that_power_factor_microvolt_per_K": {"300 K": 116, "600 K": 156, "900 K": 174}, "gap_of_these_bands_eV": 3.56}, "ground_state": {"method": "r²SCAN", "program": "dft", "energy_above_hull_meV_per_atom": 47, "magnetic_order": "none"}, "notes_on_the_results": {"notes": ["The bands are r²SCAN's, corrected by a fit to HSE06's own levels at 39 k-points. Near the edges the fit misses a point that is left out of it by about 4 meV, on average.", "The bands have a gap of 3.56 eV, against a gap of 2.70 eV in r²SCAN with spin–orbit coupling.", "Within 0.3 eV of their top, the valence bands have maxima at Γ (one valley), at the zone-boundary point k = (0.5, 0.5, 0) (2 valleys, 0.06 eV lower) and at the zone-boundary point k = (0, 0, 0.5) (one valley, in one spin–orbit branch, 0.23 eV lower). Here k is in the reciprocal axes of the conventional cell. Valleys with a barrier of under 15 meV between them count as one. Where the coupling parts the spins, a valley that is named for a point may lie beside it."]}, "run_times": {"this_property": ["r²SCAN+SOC single point with band energies, 7 runs (14 atoms, 48 k-points): from 15 s (bands at 8 k-points) to 68 s (bands at 95 k-points) on 16 vCPUs (Intel Xeon), summing to 4.7 min.", "Gaussian-process model of a hybrid's correction to the bands, 3 runs: 2 to 3 s each on 4 vCPUs (AMD EPYC), summing to 8 s.", "HSE06+SOC single point with band energies, 2 runs (14 atoms, 18 k-points, light settings): 1.7 min (bands at 13 k-points) and 3.7 min (bands at 18 k-points) on 16 vCPUs.", "BoltzTraP2, band interpolation and Boltzmann transport (14 atoms, 20 bands, 308 irreducible k-points): 10 s on 4 vCPUs (AMD EPYC).", "BoltzTraP2, band interpolation and search for valleys (14 atoms, 20 bands, 308 irreducible k-points): 4 s on 4 vCPUs (AMD EPYC).", "Together these used 2.7 vCPU-hours."]}}